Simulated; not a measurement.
{"formula": "TaMoB2", "space_group": "Amm2", "property": "relaxed structure and formation energy", "method": {"name": "r²SCAN", "program": "dft", "known_error": "On alloys and other crystals with few anions or none in our tests, it missed measured formation enthalpies by 0.05 eV per atom and volumes by 1.5% on average. Its competing phases and elements may have used one too. Put on one zero, their energies agreed within 0.13 meV per atom in nine of ten, but about one magnetic run in fifty ended in another state."}, "notes": ["A learned potential took the relaxation's first steps, and DFT finished it. No distortion of lower symmetry was looked for, except any that an order of spins or orbitals brings, so the crystal may be unstable against one.", "The values with spin–orbit coupling rest on a further run, with no atom moved. All the others leave it out.", "The hull is built from a list of measured and predicted phases of these elements, in the same method. Most of those were relaxed by a learned potential and then loosely by DFT, which in a few left the potential's cell as it was.", "In our tests the cohesive energies of 22 transition metals missed by 0.4 eV per atom on average, and a compound carries its elements' errors in proportion.", "The states at the Fermi level are averaged over about 0.1 eV.", "A label such as B1 counts that element's sites, in the structure's order.", "The formation energy is relative to bcc Ta, bcc Mo and α-rhombohedral B.", "Our list of phases has no other structure of this formula, so none was compared.", "The relaxed crystal is itself among the listed phases, one from the Materials Project."], "structure": {"cell": {"a": 3.117, "b": 3.225, "c": 8.557}, "sites": [["Ta", "2a", 0, 0, 0], ["Mo", "2b", 0.5, 0, 0.2908], ["B", "2a", 0, 0, 0.7064], ["B", "2b", 0.5, 0, 0.587]], "relaxed_in": "r²SCAN", "before_relaxation": {"source": "a calculated one from the Materials Project", "space_group": "Amm2", "cell": {"a": 3.122, "b": 3.223, "c": 8.569}, "sites": [["Ta", "2a", 0, 0, 0], ["Mo", "2b", 0.5, 0, 0.2903], ["B", "2a", 0, 0, 0.7063], ["B", "2b", 0.5, 0, 0.5874]]}}, "values": {"formation_energy_eV_per_atom": -0.71, "energy_above_hull_meV_per_atom": 0, "cohesive_energy_eV_per_atom": 7.2, "band_gap_eV": 0.0, "states_at_fermi_level_per_eV_per_atom": 0.37, "unenhanced_sommerfeld_coefficient_mJ_per_K2_per_mol_of_atoms": 0.87, "density_g_per_cm3": 11.53, "volume_Å3_per_atom": 10.75, "magnetic_order": "none", "formation_energy_with_spin_orbit_eV_per_atom": -0.71, "band_gap_with_spin_orbit_eV": 0.0, "states_at_fermi_level_with_spin_orbit_per_eV_per_atom": 0.37, "dimensions_of_bonding": 3, "is_polar": true, "nearest_neighbours_Å": {"B–B": 1.86, "Mo–B": 2.36, "Ta–B": 2.36}, "neighbours": {"Ta": "7 B (4 at 2.36, 2 at 2.39 and 1 at 2.51 Å), 6 Mo (4 at 2.87 and 2 at 2.94 Å) and 4 Ta (2 at 3.12 and 2 at 3.22 Å)", "Mo": "7 B (4 at 2.36, 2 at 2.37 and 1 at 2.53 Å), 6 Ta (4 at 2.87 and 2 at 2.94 Å) and 4 Mo (2 at 3.12 and 2 at 3.22 Å)", "B1": "2 B at 1.86 Å (114° apart), 4 Mo at 2.36 Å and 3 Ta (2 at 2.39 and 1 at 2.51 Å)", "B2": "2 B at 1.86 Å (114° apart), 4 Ta at 2.36 Å and 3 Mo (2 at 2.37 and 1 at 2.53 Å)"}, "lowest_mixture_of_other_formulas": [{"formula": "MoB", "space_group": "I4_1/amd", "share_of_atoms": 0.5, "formation_energy_eV_per_atom": -0.525, "structure_is_from": "the Materials Project"}, {"formula": "TaB", "space_group": "Cmcm", "share_of_atoms": 0.5, "formation_energy_eV_per_atom": -0.884, "structure_is_from": "the Materials Project"}], "energy_above_that_mixture_meV_per_atom": -5}, "notes_on_the_results": {"notes": ["No lower state came from starting with parallel or opposed spins."]}, "run_times": {"relaxation_and_ground_state": ["The learned potential PET-MAD, first guess at the structure, which DFT may not use (4 atoms): 10 s on 4 vCPUs (Intel Xeon).", "r²SCAN single point, 9 runs: from 4 s (4 atoms, 200 k-points, spin-polarised) to 12 s (8 atoms, 384 k-points, spin-polarised, light settings) on 4 vCPUs, summing to 72 s.", "r²SCAN relaxation, 2 runs (4 atoms, 6 steps): 6 s (864 k-points) and 43 s (5,040 k-points) on 4 vCPUs.", "r²SCAN single point with band energies (4 atoms, 972 k-points, bands at 713 k-points): 9 s on 4 vCPUs (AMD EPYC).", "r²SCAN single point with density of states (4 atoms, 4,000 k-points): 21 s on 4 vCPUs (Intel Xeon 6975P-C).", "r²SCAN+SOC single point with density of states (4 atoms, 4,000 k-points): 23 s on 16 vCPUs (AMD EPYC).", "Together these used 17 vCPU-minutes."]}}